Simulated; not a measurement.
{"material": "amorphous Si₀.₉Al₀.₁O₁.₉₅ on GaSb", "family": "amorphous insulators on silicon, germanium and other cubic channels", "design": {"channel": "GaSb", "host": "Si", "guest": "Al", "share": 0.1, "nitrogen": 0}, "what": "one periodic stack of amorphous Si₀.₉Al₀.₁O₁.₉₅ and GaSb(001), with two interfaces", "formula": "Al6Ga48O129Sb40Si54", "method": "A stack is periodic, with two abrupt interfaces on GaSb(001), and has no native oxide, interlayer, hydrogen or fixed charge. Both of the channel's faces end in Ga. The insulator has just enough extra anions to take the electrons of the faces' cut bonds. The insulator was melted and quenched between the faces by the learned potential PET-MAD, with every mass set to 25 u, under restraints that keep the channel whole, its back bonds free of anions, the anions apart and the film unpolarised. Then r²SCAN relaxed it for up to about eight steps at one k-point, with the channel's inner planes held, and lined up the two sides by the potentials at their atoms. The insulator's edges are medians over 6 cells of the glass alone, which PET-MAD quenched and r²SCAN relaxed. They are from PBE0 with 1/ε∞ of exact exchange, in one snapshot of PET-MAD's zero-point and 300 K vibrations. The channel's edges are HSE06's at r²SCAN's lattice, with the valence edge raised as spin–orbit coupling raises r²SCAN's. The code is our DFT code, but for the channel's lattice and spin–orbit shift and the glass's ε∞, which are VASP's.", "check_against_measurements": {"summary": "This method failed its check, against internal photoemission from one group on 12 channels and photoemission from seven groups on silicon. Between channels, a change in the insulator's conduction edge over the channel's valence edge was 0.68 eV off (root mean square), where 0.5 was allowed and predicting no change gives 0.70. A change of insulator was 0.69 eV off for electrons, against 0.64, and 0.87 for holes, against 0.92. Without silica, both were about twice as far off as predicting no change. Against internal photoemission, the conduction edges of insulators other than silica lay 0.5 eV too low on silicon, on average, and 0.5 eV too high on germanium. Barriers for holes were 0.7 eV too high on average, and Al₂O₃'s and HfO₂'s on silicon 0.9 to 2.3 eV too high. Nine of the alloy channels weren't compared, SiGe among them. The channel's gap, which the barrier for electrons subtracts, is unchecked, as are the density, the permittivity and the bonds.", "properties": {}}, "caveats": ["The potential feels no long-range field, and it sets where the ions near the interface end up, and so the interface's dipole. Melting eight pairs again in r²SCAN moved their mean barriers by up to 0.7 eV, and the standard errors leave that out.", "A stack has a gap if r²SCAN gives it over 0.3 eV at its one k-point. The others are averaged in, and the mean is unsound if they are the majority.", "By our own rule, a cell is partly crystallised if its cations' strongest Bragg peak is over half a perfect crystal's. Glassy ones have 0.15 to 0.4 of it, and some lie between.", "The hybrid's gaps of these glasses can miss those of real films by about 2 eV either way. Silica's is 9.9 eV against a measured 8.9 (Afanas'ev and Stesmans, 2000)."], "this_stack": {"electron_barrier_ev": 3.78, "hole_barrier_ev": 5.024, "r2scan_gap_at_one_k_point_ev": 0.097}, "mean_of_all_stacks": {"electron_barrier_ev": 4.138, "hole_barrier_ev": 4.665, "percent_with_a_gap": 60.0}, "partly_crystallised": false, "strongest_bragg_peak_of_the_cations": 0.132, "mean_atom_of_the_channel_faces": {"bonds_to_insulator_anions": 1.75, "bonds_to_insulator_cations": 0.062, "bonds_along_the_face": 0.125, "share_with_under_four_bonds": 0.188}, "largest_force_left_ev_angstrom": 0.056, "quench_ps": 13.8, "structure_from_learned_potential": {"lattice_angstrom": [[12.272, 0.0, 0.0], [0.0, 12.272, 0.0], [0.0, 0.0, 35.326]], "sites_fractional": [["Ga", 0.9548, 0.9648, 0.432], ["Ga", 0.2616, 0.256, 0.4335], ["Ga", 0.0024, 0.5449, 0.4373], ["Ga", 0.2559, 0.7684, 0.4286], ["Ga", 0.5001, 0.0179, 0.4437], ["Ga", 0.7178, 0.2297, 0.4376], ["Ga", 0.4661, 0.4581, 0.4424], ["Ga", 0.745, 0.7845, 0.4267], ["Sb", 0.1214, 0.3878, 0.3971], ["Sb", 0.3667, 0.1149, 0.3908], ["Sb", 0.1131, 0.8774, 0.3895], ["Sb", 0.3757, 0.6172, 0.3941], ["Sb", 0.6174, 0.3767, 0.3934], ["Sb", 0.8644, 0.1259, 0.3936], ["Sb", 0.6085, 0.8958, 0.3882], ["Sb", 0.8583, 0.6286, 0.3901], ["Ga", 0.9981, 0.2529, 0.3512], ["Ga", 0.2451, 0.9948, 0.3466], ["Ga", 0.9956, 0.7446, 0.3474], ["Ga", 0.2477, 0.5022, 0.3485], ["Ga", 0.4958, 0.2458, 0.3493], ["Ga", 0.7485, 0.0016, 0.3466], ["Ga", 0.4981, 0.7492, 0.3488], ["Ga", 0.745, 0.4943, 0.3477], ["Sb", 0.125, 0.125, 0.304], ["Sb", 0.375, 0.375, 0.304], ["Sb", 0.125, 0.625, 0.304], ["Sb", 0.375, 0.875, 0.304], ["Sb", 0.625, 0.125, 0.304], ["Sb", 0.875, 0.375, 0.304], ["Sb", 0.625, 0.625, 0.304], ["Sb", 0.875, 0.875, 0.304], ["Ga", 0.0, 0.0, 0.2605], ["Ga", 0.25, 0.25, 0.2605], ["Ga", 0.0, 0.5, 0.2605], ["Ga", 0.25, 0.75, 0.2605], ["Ga", 0.5, 0.0, 0.2605], ["Ga", 0.75, 0.25, 0.2605], ["Ga", 0.5, 0.5, 0.2605], ["Ga", 0.75, 0.75, 0.2605], ["Sb", 0.125, 0.375, 0.2171], ["Sb", 0.375, 0.125, 0.2171], ["Sb", 0.125, 0.875, 0.2171], ["Sb", 0.375, 0.625, 0.2171], ["Sb", 0.625, 0.375, 0.2171], ["Sb", 0.875, 0.125, 0.2171], ["Sb", 0.625, 0.875, 0.2171], ["Sb", 0.875, 0.625, 0.2171], ["Ga", 0.0, 0.25, 0.1737], ["Ga", 0.25, 0.0, 0.1737], ["Ga", 0.0, 0.75, 0.1737], ["Ga", 0.25, 0.5, 0.1737], ["Ga", 0.5, 0.25, 0.1737], ["Ga", 0.75, 0.0, 0.1737], ["Ga", 0.5, 0.75, 0.1737], ["Ga", 0.75, 0.5, 0.1737], ["Sb", 0.125, 0.125, 0.1303], ["Sb", 0.375, 0.375, 0.1303], ["Sb", 0.125, 0.625, 0.1303], ["Sb", 0.375, 0.875, 0.1303], ["Sb", 0.625, 0.125, 0.1303], ["Sb", 0.875, 0.375, 0.1303], ["Sb", 0.625, 0.625, 0.1303], ["Sb", 0.875, 0.875, 0.1303], ["Ga", 0.0022, 0.9997, 0.0864], ["Ga", 0.2518, 0.2475, 0.0888], ["Ga", 0.9985, 0.5024, 0.0876], ["Ga", 0.2528, 0.7511, 0.0836], ["Ga", 0.4957, 0.0041, 0.086], ["Ga", 0.7449, 0.255, 0.0856], ["Ga", 0.4993, 0.5028, 0.0872], ["Ga", 0.7471, 0.7552, 0.0885], ["Sb", 0.1379, 0.3842, 0.0492], ["Sb", 0.3627, 0.1229, 0.0434], ["Sb", 0.1249, 0.8794, 0.0409], ["Sb", 0.3912, 0.6305, 0.041], ["Sb", 0.6311, 0.3944, 0.043], ["Sb", 0.88, 0.1334, 0.0448], ["Sb", 0.6188, 0.8734, 0.0447], ["Sb", 0.8739, 0.6308, 0.0482], ["Ga", 0.0326, 0.2452, 0.0077], ["Ga", 0.2054, 0.0357, 0.995], ["Ga", 0.9757, 0.7652, 0.002], ["Ga", 0.2756, 0.4867, 0.0023], ["Ga", 0.4787, 0.2791, 0.0114], ["Ga", 0.7906, 0.96, 0.0144], ["Ga", 0.5657, 0.706, 0.997], ["Ga", 0.7147, 0.5712, 0.0016], ["O", 0.5841, 0.3417, 0.6746], ["O", 0.7041, 0.3824, 0.5511], ["Si", 0.9242, 0.6813, 0.6916], ["O", 0.7577, 0.577, 0.5783], ["O", 0.8076, 0.5564, 0.7646], ["O", 0.0122, 0.7644, 0.8577], ["O", 0.0342, 0.6072, 0.4821], ["O", 0.368, 0.368, 0.9813], ["Al", 0.666, 0.5617, 0.771], ["O", 0.6241, 0.4617, 0.7388], ["Si", 0.9732, 0.675, 0.5159], ["Si", 0.6754, 0.2985, 0.517], ["O", 0.9806, 0.1652, 0.8043], ["Si", 0.1609, 0.6696, 0.9472], ["Si", 0.3904, 0.0638, 0.5339], ["Si", 0.486, 0.1213, 0.9467], ["O", 0.1895, 0.6835, 0.6169], ["O", 0.0828, 0.0243, 0.7183], ["O", 0.6028, 0.9217, 0.8888], ["O", 0.0954, 0.0541, 0.5873], ["O", 0.5804, 0.8423, 0.8176], ["O", 0.7833, 0.2615, 0.8139], ["O", 0.4151, 0.278, 0.6348], ["Si", 0.6207, 0.3465, 0.7184], ["O", 0.5268, 0.2773, 0.7412], ["O", 0.5834, 0.6801, 0.7666], ["O", 0.2799, 0.947, 0.6929], ["O", 0.9138, 0.3144, 0.7557], ["Si", 0.6746, 0.2338, 0.8374], ["Si", 0.8835, 0.0847, 0.9114], ["Si", 0.9043, 0.6339, 0.7762], ["O", 0.2456, 0.3235, 0.5268], ["O", 0.9116, 0.3729, 0.6825], ["Si", 0.6562, 0.8305, 0.8551], ["O", 0.142, 0.8733, 0.6452], ["O", 0.9789, 0.9943, 0.4816], ["Al", 0.504, 0.8815, 0.9283], ["O", 0.2719, 0.6857, 0.6848], ["O", 0.3478, 0.8218, 0.6351], ["O", 0.276, 0.0309, 0.6254], ["Si", 0.4745, 0.2539, 0.7816], ["O", 0.9682, 0.9542, 0.8191], ["O", 0.2437, 0.7751, 0.9564], ["Si", 0.0018, 0.1107, 0.5616], ["O", 0.4775, 0.9947, 0.9582], ["O", 0.298, 0.581, 0.785], ["Al", 0.105, 0.0007, 0.9042], ["Si", 0.4104, 0.5941, 0.5203], ["O", 0.8426, 0.6656, 0.5106], ["Si", 0.692, 0.6882, 0.5854], ["O", 0.258, 0.3739, 0.9172], ["Si", 0.243, 0.4326, 0.5521], ["O", 0.6643, 0.741, 0.5449], ["Si", 0.1635, 0.701, 0.7102], ["Si", 0.1716, 0.1101, 0.6182], ["O", 0.9847, 0.3465, 0.9746], ["O", 0.0672, 0.1873, 0.5324], ["O", 0.1084, 0.251, 0.7145], ["Si", 0.9564, 0.3141, 0.9318], ["Si", 0.0505, 0.4649, 0.8223], ["O", 0.8674, 0.7902, 0.6761], ["O", 0.5667, 0.2535, 0.813], ["O", 0.8668, 0.9551, 0.6269], ["O", 0.123, 0.1505, 0.9857], ["O", 0.3741, 0.933, 0.5323], ["O", 0.6577, 0.311, 0.8741], ["O", 0.1566, 0.8166, 0.7323], ["O", 0.679, 0.7381, 0.47], ["Si", 0.2292, 0.3002, 0.7068], ["Si", 0.363, 0.3187, 0.9369], ["O", 0.9664, 0.367, 0.8246], ["O", 0.7581, 0.0423, 0.9188], ["O", 0.9543, 0.6776, 0.7353], ["Si", 0.5893, 0.3936, 0.9009], ["O", 0.2176, 0.2272, 0.6058], ["O", 0.1696, 0.8675, 0.8911], ["O", 0.2914, 0.5378, 0.5303], ["O", 0.4452, 0.6705, 0.8294], ["O", 0.9941, 0.4975, 0.6219], ["O", 0.7637, 0.5595, 0.8871], ["O", 0.0025, 0.8048, 0.5187], ["O", 0.6018, 0.2368, 0.6071], ["O", 0.6745, 0.4175, 0.9355], ["O", 0.5373, 0.4479, 0.6153], ["Si", 0.1355, 0.7498, 0.8676], ["Si", 0.5384, 0.3254, 0.6325], ["O", 0.4134, 0.1358, 0.7802], ["O", 0.2118, 0.2045, 0.7856], ["O", 0.6587, 0.1803, 0.5369], ["Si", 0.0074, 0.5023, 0.5753], ["O", 0.2776, 0.8324, 0.4731], ["O", 0.8093, 0.5565, 0.9627], ["O", 0.9216, 0.1663, 0.702], ["O", 0.6778, 0.1057, 0.8503], ["O", 0.891, 0.1998, 0.9338], ["O", 0.1945, 0.1891, 0.4726], ["O", 0.1488, 0.5921, 0.7354], ["Si", 0.4974, 0.5663, 0.6023], ["Al", 0.4881, 0.2326, 0.4754], ["O", 0.2595, 0.4074, 0.733], ["O", 0.7376, 0.2806, 0.718], ["O", 0.9048, 0.1622, 0.5865], ["O", 0.1183, 0.4463, 0.5639], ["O", 0.4065, 0.7262, 0.518], ["Si", 0.2955, 0.1297, 0.7601], ["O", 0.63, 0.7128, 0.8727], ["Si", 0.2956, 0.3189, 0.6239], ["O", 0.3864, 0.7838, 0.7801], ["O", 0.475, 0.3475, 0.9162], ["O", 0.5552, 0.1217, 0.9077], ["O", 0.55, 0.1925, 0.978], ["Si", 0.8922, 0.4624, 0.6496], ["O", 0.557, 0.3312, 0.5002], ["Si", 0.25, 0.3117, 0.8074], ["O", 0.8702, 0.576, 0.673], ["O", 0.0612, 0.6976, 0.6766], ["O", 0.3051, 0.4153, 0.5929], ["O", 0.9789, 0.0043, 0.9258], ["O", 0.4853, 0.8921, 0.4713], ["O", 0.5867, 0.6602, 0.611], ["Si", 0.7857, 0.4495, 0.577], ["O", 0.0648, 0.2986, 0.9053], ["Si", 0.9072, 0.2733, 0.7989], ["O", 0.006, 0.5689, 0.8002], ["O", 0.2239, 0.7299, 0.8335], ["O", 0.7804, 0.8648, 0.854], ["O", 0.8703, 0.8635, 0.9907], ["O", 0.0425, 0.7016, 0.9625], ["Si", 0.2678, 0.9196, 0.6485], ["O", 0.6848, 0.0453, 0.5908], ["O", 0.6618, 0.549, 0.8202], ["O", 0.4813, 0.5638, 0.5575], ["Si", 0.7851, 0.4887, 0.9247], ["Si", 0.8635, 0.8276, 0.6312], ["Si", 0.5113, 0.7458, 0.796], ["Si", 0.265, 0.8697, 0.9254], ["O", 0.2508, 0.0062, 0.7606], ["O", 0.1617, 0.6626, 0.901], ["O", 0.8008, 0.876, 0.5131], ["O", 0.3914, 0.6061, 0.6271], ["Al", 0.9073, 0.8327, 0.8325], ["O", 0.8765, 0.8418, 0.438], ["O", 0.1638, 0.4236, 0.7941], ["Si", 0.389, 0.8447, 0.498], ["Si", 0.9276, 0.9139, 0.5125], ["O", 0.4614, 0.5457, 0.4825], ["Si", 0.9906, 0.0711, 0.8367], ["O", 0.5426, 0.7717, 0.9538], ["O", 0.4786, 0.0969, 0.5665], ["O", 0.5859, 0.1521, 0.4491], ["O", 0.2098, 0.5602, 0.9648], ["O", 0.3757, 0.3381, 0.7971], ["O", 0.7635, 0.7718, 0.6101], ["Si", 0.0502, 0.1398, 0.6976], ["Si", 0.8681, 0.2847, 0.7137], ["O", 0.3054, 0.1968, 0.7197], ["O", 0.2233, 0.2992, 0.8512], ["Si", 0.6032, 0.1378, 0.5758], ["O", 0.3934, 0.3217, 0.4521], ["O", 0.5583, 0.5092, 0.8825], ["Si", 0.1882, 0.9465, 0.7259], ["O", 0.2144, 0.9871, 0.942], ["O", 0.0977, 0.1265, 0.6556], ["Si", 0.0913, 0.7581, 0.6327], ["Si", 0.1934, 0.2039, 0.5175], ["O", 0.3794, 0.8686, 0.9059], ["Si", 0.2217, 0.507, 0.7592], ["O", 0.9271, 0.9985, 0.55], ["O", 0.1116, 0.4715, 0.8634], ["O", 0.8712, 0.7387, 0.799], ["O", 0.9756, 0.7697, 0.6138], ["Si", 0.744, 0.7557, 0.5083], ["Si", 0.6539, 0.0507, 0.8906], ["Al", 0.8243, 0.0434, 0.5917], ["O", 0.7944, 0.4189, 0.6225], ["O", 0.8851, 0.4096, 0.9134], ["O", 0.102, 0.0715, 0.8622], ["O", 0.2409, 0.3487, 0.6648], ["O", 0.431, 0.1118, 0.4929], ["Si", 0.3288, 0.6931, 0.8085], ["O", 0.7628, 0.2876, 0.4829], ["O", 0.8949, 0.1072, 0.8668], ["Si", 0.1623, 0.3636, 0.8854], ["O", 0.3667, 0.1853, 0.9405], ["Si", 0.3069, 0.6961, 0.6398], ["Si", 0.6523, 0.5848, 0.8628], ["O", 0.2714, 0.1181, 0.5403], ["O", 0.9059, 0.4337, 0.5589], ["O", 0.0071, 0.6227, 0.5567]]}, "structure_after_r2scan": {"lattice_angstrom": [[12.272, 0.0, 0.0], [0.0, 12.272, 0.0], [0.0, 0.0, 35.326]], "sites_fractional": [["Ga", 0.9627, 0.9612, 0.4304], ["Ga", 0.2656, 0.2502, 0.4323], ["Ga", 0.011, 0.5413, 0.436], ["Ga", 0.2634, 0.7683, 0.4253], ["Ga", 0.5137, 0.0018, 0.4379], ["Ga", 0.7232, 0.2208, 0.4352], ["Ga", 0.4943, 0.4296, 0.4514], ["Ga", 0.7543, 0.7742, 0.4253], ["Sb", 0.1306, 0.3889, 0.3968], ["Sb", 0.3696, 0.1086, 0.39], ["Sb", 0.1159, 0.8739, 0.3877], ["Sb", 0.3876, 0.6174, 0.3951], ["Sb", 0.6194, 0.3711, 0.3927], ["Sb", 0.8725, 0.1246, 0.3929], ["Sb", 0.6195, 0.8867, 0.3858], ["Sb", 0.8636, 0.6202, 0.3894], ["Ga", 0.0027, 0.2564, 0.3512], ["Ga", 0.2454, 0.9939, 0.3458], ["Ga", 0.9952, 0.7423, 0.347], ["Ga", 0.2557, 0.5091, 0.3491], ["Ga", 0.4943, 0.243, 0.3491], ["Ga", 0.7536, 0.0048, 0.3464], ["Ga", 0.4957, 0.7476, 0.3482], ["Ga", 0.7442, 0.492, 0.3473], ["Sb", 0.125, 0.125, 0.304], ["Sb", 0.375, 0.375, 0.304], ["Sb", 0.125, 0.625, 0.304], ["Sb", 0.375, 0.875, 0.304], ["Sb", 0.625, 0.125, 0.304], ["Sb", 0.875, 0.375, 0.304], ["Sb", 0.625, 0.625, 0.304], ["Sb", 0.875, 0.875, 0.304], ["Ga", 0.0, 0.0, 0.2605], ["Ga", 0.25, 0.25, 0.2605], ["Ga", 0.0, 0.5, 0.2605], ["Ga", 0.25, 0.75, 0.2605], ["Ga", 0.5, 0.0, 0.2605], ["Ga", 0.75, 0.25, 0.2605], ["Ga", 0.5, 0.5, 0.2605], ["Ga", 0.75, 0.75, 0.2605], ["Sb", 0.125, 0.375, 0.2171], ["Sb", 0.375, 0.125, 0.2171], ["Sb", 0.125, 0.875, 0.2171], ["Sb", 0.375, 0.625, 0.2171], ["Sb", 0.625, 0.375, 0.2171], ["Sb", 0.875, 0.125, 0.2171], ["Sb", 0.625, 0.875, 0.2171], ["Sb", 0.875, 0.625, 0.2171], ["Ga", 0.0, 0.25, 0.1737], ["Ga", 0.25, 0.0, 0.1737], ["Ga", 0.0, 0.75, 0.1737], ["Ga", 0.25, 0.5, 0.1737], ["Ga", 0.5, 0.25, 0.1737], ["Ga", 0.75, 0.0, 0.1737], ["Ga", 0.5, 0.75, 0.1737], ["Ga", 0.75, 0.5, 0.1737], ["Sb", 0.125, 0.125, 0.1303], ["Sb", 0.375, 0.375, 0.1303], ["Sb", 0.125, 0.625, 0.1303], ["Sb", 0.375, 0.875, 0.1303], ["Sb", 0.625, 0.125, 0.1303], ["Sb", 0.875, 0.375, 0.1303], ["Sb", 0.625, 0.625, 0.1303], ["Sb", 0.875, 0.875, 0.1303], ["Ga", 0.0043, 0.9972, 0.0859], ["Ga", 0.2545, 0.2443, 0.0887], ["Ga", 0.0029, 0.4983, 0.0873], ["Ga", 0.2563, 0.7466, 0.083], ["Ga", 0.4982, 0.0005, 0.0856], ["Ga", 0.7492, 0.2501, 0.0854], ["Ga", 0.501, 0.5006, 0.0869], ["Ga", 0.7506, 0.7514, 0.0884], ["Sb", 0.1401, 0.3777, 0.0473], ["Sb", 0.3632, 0.1177, 0.042], ["Sb", 0.1263, 0.8738, 0.0397], ["Sb", 0.394, 0.6262, 0.0386], ["Sb", 0.6314, 0.387, 0.0427], ["Sb", 0.883, 0.1291, 0.0427], ["Sb", 0.6205, 0.8668, 0.0435], ["Sb", 0.8774, 0.6272, 0.0472], ["Ga", 0.0398, 0.2359, 0.0053], ["Ga", 0.2074, 0.0274, 0.9925], ["Ga", 0.977, 0.7616, 0.9999], ["Ga", 0.2794, 0.4772, 0.0004], ["Ga", 0.4815, 0.2704, 0.0094], ["Ga", 0.7939, 0.9534, 0.0137], ["Ga", 0.5733, 0.697, 0.9961], ["Ga", 0.7196, 0.5565, 0.0025], ["O", 0.5827, 0.3435, 0.6723], ["O", 0.7012, 0.3878, 0.5467], ["Si", 0.9216, 0.6736, 0.6903], ["O", 0.756, 0.577, 0.5779], ["O", 0.8121, 0.5467, 0.7609], ["O", 0.0161, 0.7523, 0.854], ["O", 0.0389, 0.6114, 0.4797], ["O", 0.3705, 0.3579, 0.9781], ["Al", 0.6717, 0.5504, 0.7701], ["O", 0.6298, 0.4516, 0.7374], ["Si", 0.9783, 0.6725, 0.5151], ["Si", 0.6772, 0.3011, 0.5135], ["O", 0.9811, 0.1529, 0.8021], ["Si", 0.1595, 0.6553, 0.9459], ["Si", 0.3905, 0.0572, 0.5333], ["Si", 0.488, 0.1099, 0.9456], ["O", 0.1821, 0.67, 0.6142], ["O", 0.0802, 0.0142, 0.7143], ["O", 0.6025, 0.9071, 0.8873], ["O", 0.0973, 0.0473, 0.5838], ["O", 0.5812, 0.8258, 0.817], ["O", 0.7816, 0.245, 0.811], ["O", 0.4161, 0.2746, 0.6319], ["Si", 0.6201, 0.3386, 0.7163], ["O", 0.5231, 0.2713, 0.7379], ["O", 0.5865, 0.6662, 0.7654], ["O", 0.2746, 0.9334, 0.6887], ["O", 0.9098, 0.297, 0.7527], ["Si", 0.6735, 0.2163, 0.8349], ["Si", 0.8853, 0.0673, 0.9096], ["Si", 0.9075, 0.6233, 0.7746], ["O", 0.2462, 0.317, 0.523], ["O", 0.9077, 0.365, 0.68], ["Si", 0.6566, 0.8148, 0.8549], ["O", 0.1372, 0.8629, 0.64], ["O", 0.9812, 0.9898, 0.4802], ["Al", 0.5058, 0.8693, 0.9282], ["O", 0.2658, 0.6755, 0.6818], ["O", 0.3419, 0.8081, 0.6305], ["O", 0.2762, 0.0174, 0.6212], ["Si", 0.474, 0.2412, 0.7785], ["O", 0.9616, 0.9442, 0.8172], ["O", 0.2442, 0.7596, 0.9539], ["Si", 0.0032, 0.1076, 0.5598], ["O", 0.4803, 0.9835, 0.9573], ["O", 0.3009, 0.5654, 0.7823], ["Al", 0.1079, 0.9841, 0.9012], ["Si", 0.4005, 0.5896, 0.518], ["O", 0.8474, 0.6621, 0.5102], ["Si", 0.6878, 0.687, 0.5846], ["O", 0.2533, 0.3546, 0.9151], ["Si", 0.2385, 0.4236, 0.5496], ["O", 0.6661, 0.7385, 0.5432], ["Si", 0.1594, 0.6895, 0.7084], ["Si", 0.1742, 0.1001, 0.6153], ["O", 0.9931, 0.3349, 0.9709], ["O", 0.067, 0.1828, 0.5296], ["O", 0.1046, 0.2421, 0.7106], ["Si", 0.9564, 0.2942, 0.9301], ["Si", 0.0499, 0.4518, 0.8202], ["O", 0.8652, 0.7837, 0.6754], ["O", 0.5684, 0.2342, 0.8087], ["O", 0.8649, 0.9492, 0.6249], ["O", 0.1245, 0.14, 0.9806], ["O", 0.3755, 0.9264, 0.5308], ["O", 0.6542, 0.2949, 0.8707], ["O", 0.1525, 0.8066, 0.7293], ["O", 0.6855, 0.7315, 0.4683], ["Si", 0.2264, 0.2897, 0.7038], ["Si", 0.3612, 0.304, 0.9349], ["O", 0.9632, 0.3567, 0.8203], ["O", 0.7591, 0.0272, 0.9159], ["O", 0.9578, 0.6681, 0.7333], ["Si", 0.5847, 0.3765, 0.8978], ["O", 0.2222, 0.2164, 0.6029], ["O", 0.1744, 0.8516, 0.8882], ["O", 0.2828, 0.5312, 0.528], ["O", 0.4486, 0.6498, 0.8277], ["O", 0.9925, 0.4884, 0.6195], ["O", 0.7636, 0.5406, 0.8877], ["O", 0.0055, 0.8026, 0.5185], ["O", 0.6036, 0.2357, 0.605], ["O", 0.666, 0.3983, 0.9333], ["O", 0.5378, 0.4433, 0.6108], ["Si", 0.1373, 0.734, 0.8661], ["Si", 0.5384, 0.3239, 0.6305], ["O", 0.4135, 0.1235, 0.7746], ["O", 0.211, 0.1938, 0.7811], ["O", 0.6392, 0.1881, 0.5329], ["Si", 0.0069, 0.4952, 0.5732], ["O", 0.279, 0.8406, 0.4685], ["O", 0.8081, 0.529, 0.9627], ["O", 0.9194, 0.157, 0.6963], ["O", 0.6762, 0.0884, 0.8478], ["O", 0.8979, 0.1765, 0.9349], ["O", 0.1942, 0.1804, 0.4699], ["O", 0.1495, 0.5793, 0.733], ["Si", 0.4921, 0.5613, 0.5994], ["Al", 0.495, 0.2152, 0.4736], ["O", 0.258, 0.395, 0.7303], ["O", 0.7342, 0.2684, 0.7133], ["O", 0.9079, 0.1596, 0.5852], ["O", 0.1127, 0.4308, 0.5608], ["O", 0.3954, 0.7204, 0.5134], ["Si", 0.2943, 0.1186, 0.7559], ["O", 0.6325, 0.696, 0.8716], ["Si", 0.295, 0.3113, 0.6215], ["O", 0.3886, 0.7666, 0.7793], ["O", 0.4674, 0.332, 0.9104], ["O", 0.5554, 0.1075, 0.9058], ["O", 0.5527, 0.1859, 0.975], ["Si", 0.8899, 0.4551, 0.6475], ["O", 0.5629, 0.3343, 0.4912], ["Si", 0.2489, 0.2976, 0.805], ["O", 0.8683, 0.5701, 0.67], ["O", 0.0574, 0.6881, 0.6742], ["O", 0.3017, 0.4068, 0.5899], ["O", 0.9789, 0.9806, 0.9203], ["O", 0.4879, 0.8855, 0.4692], ["O", 0.5787, 0.6576, 0.6078], ["Si", 0.7833, 0.4498, 0.5747], ["O", 0.0588, 0.2802, 0.9006], ["Si", 0.9055, 0.2589, 0.7965], ["O", 0.0095, 0.5572, 0.7976], ["O", 0.2261, 0.7087, 0.8322], ["O", 0.7806, 0.8488, 0.8528], ["O", 0.8721, 0.8596, 0.9878], ["O", 0.0422, 0.6896, 0.9616], ["Si", 0.2636, 0.9066, 0.6445], ["O", 0.689, 0.0484, 0.5849], ["O", 0.6735, 0.5376, 0.8191], ["O", 0.4736, 0.5608, 0.5546], ["Si", 0.7806, 0.4647, 0.9246], ["Si", 0.8595, 0.8218, 0.6308], ["Si", 0.5135, 0.7293, 0.7954], ["Si", 0.2668, 0.8552, 0.9238], ["O", 0.2498, 0.9952, 0.7563], ["O", 0.1573, 0.6467, 0.8996], ["O", 0.804, 0.8718, 0.5102], ["O", 0.385, 0.5937, 0.6245], ["Al", 0.9073, 0.8206, 0.8313], ["O", 0.8834, 0.8387, 0.4339], ["O", 0.1631, 0.4102, 0.7916], ["Si", 0.3878, 0.8424, 0.4952], ["Si", 0.9303, 0.9109, 0.5114], ["O", 0.4503, 0.5397, 0.48], ["Si", 0.9895, 0.0594, 0.8352], ["O", 0.551, 0.7586, 0.9517], ["O", 0.4768, 0.0915, 0.5666], ["O", 0.5935, 0.1391, 0.4469], ["O", 0.2099, 0.5452, 0.9624], ["O", 0.375, 0.3234, 0.7948], ["O", 0.7555, 0.7706, 0.6103], ["Si", 0.0484, 0.1302, 0.6939], ["Si", 0.8651, 0.273, 0.7104], ["O", 0.301, 0.1836, 0.7149], ["O", 0.2196, 0.2828, 0.8483], ["Si", 0.6003, 0.138, 0.5737], ["O", 0.4007, 0.305, 0.4505], ["O", 0.5587, 0.492, 0.8783], ["Si", 0.1849, 0.9357, 0.7224], ["O", 0.2143, 0.9724, 0.9393], ["O", 0.0993, 0.1165, 0.6521], ["Si", 0.0853, 0.7464, 0.6302], ["Si", 0.1938, 0.1963, 0.5148], ["O", 0.3826, 0.8544, 0.905], ["Si", 0.2213, 0.4937, 0.7573], ["O", 0.9253, 0.9973, 0.5482], ["O", 0.1107, 0.4556, 0.861], ["O", 0.8727, 0.7282, 0.7967], ["O", 0.9678, 0.7592, 0.6123], ["Si", 0.7478, 0.7508, 0.5072], ["Si", 0.6533, 0.0359, 0.8888], ["Al", 0.8271, 0.0409, 0.5903], ["O", 0.793, 0.413, 0.6194], ["O", 0.8751, 0.3813, 0.9115], ["O", 0.1034, 0.0555, 0.8591], ["O", 0.2384, 0.3399, 0.6618], ["O", 0.4345, 0.1041, 0.4933], ["Si", 0.3318, 0.6747, 0.8075], ["O", 0.7665, 0.2812, 0.4809], ["O", 0.8964, 0.1003, 0.8655], ["Si", 0.1591, 0.3459, 0.8832], ["O", 0.3675, 0.1708, 0.939], ["Si", 0.2999, 0.6835, 0.637], ["Si", 0.6567, 0.5683, 0.862], ["O", 0.2702, 0.1103, 0.5379], ["O", 0.9018, 0.4349, 0.5554], ["O", 0.0151, 0.616, 0.5548]]}, "definitions": "The barrier for holes is the channel's valence edge less the insulator's, and that for electrons is the insulator's conduction edge less the channel's. By our own rule, the glass's valence edge passes over one filled level for every 20 anions, which in oxides usually puts it 0.2 to 0.7 eV under the highest, and with nitrogen can put it further. Its conduction edge passes over up to as many empty levels that are spread over fewer than ten atoms.", "run_times": ["r²SCAN and HSE06 on the channel's crystal in our DFT code (8 atoms): 64 s on 16 vCPUs (AMD EPYC).", "melt, quench and vibrations of the glass with PET-MAD, 6 runs (118 atoms): 2,426 to 2,746 s each on 4 vCPUs (AMD EPYC).", "r²SCAN relaxation of the glass in our DFT code, 6 runs (118 atoms): 82 to 181 s each on 16 vCPUs (AMD EPYC, Intel Xeon).", "levels of the glass in our DFT code, once with HSE06 and twice with dielectric-dependent PBE0, 6 runs (118 atoms): 219 to 574 s each on 16 vCPUs (AMD EPYC, Intel Xeon).", "melt and quench of the insulator on the channel with PET-MAD, 10 runs (277 atoms): 656 to 2,499 s each on 16 vCPUs (AMD EPYC, Intel Xeon).", "r²SCAN relaxation of the stack in our DFT code, 10 runs (277 atoms): 519 to 1,023 s each on 16 vCPUs (Intel Xeon)."]}